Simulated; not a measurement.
{"formula": "Y6Bi5Se", "space_group": "C2/m", "property": "surface energy and work function", "of": {"face": "(1 3 1)", "termination": "Y6Bi5Se, with Y6Bi5Se at 3.10 Å beneath it as cut"}, "method": {"name": "r²SCAN+rVV10 on a slab", "program": "dft", "known_error": "In our r²SCAN tests, work functions were 0.2 eV too low on average and up to 0.7 (37 faces of 16 crystals), and five elements' mean surface energies within 21% of measurement; compounds' are untested."}, "notes": ["The surface stress is rough: in our test on one face of a metal, it went from 0.8 to 1.9 N/m with the mesh and the thickness.", "The cut breaks 8.6 Y–Bi (3.10 to 3.15 Å) and 1.7 Y–Se (3.03 Å) bonds per nm², for the two new faces together.", "The slab is bare and stoichiometric. A learned potential (PET-OMat) chose its cut and starting positions, from which r²SCAN+rVV10 relaxed it. A reconstruction may have been missed, and no other thickness was tried.", "The values leave out spin–orbit coupling."], "structure": {"cell": {"a": 7.605, "b": 13.168, "c": 7.603, "beta": 109.45}, "sites": [["Y", "4i", 0.2574, 0, 0.7498], ["Y", "8j", 0.2441, 0.3372, 0.7447], ["Bi", "2a", 0, 0, 0], ["Bi", "4g", 0, 0.3301, 0], ["Bi", "4h", 0, 0.166, 0.5], ["Se", "2d", 0, 0.5, 0.5]], "relaxed_in": "r²SCAN+rVV10", "starting_structure": "a calculated one from the Alexandria database", "slab": {"atoms": 48, "thickness_A": 12.4, "surface_cell": {"a": 9.82, "b": 12.42, "gamma": 71.6}}}, "values": {"surface_energy_J_per_m2": 0.66, "work_function_eV": 3.61, "tensile_surface_stress_averaged_over_directions_N_per_m": 1.3, "outer_atoms_move_out_from_slab_middle_A": {"Y": -0.18, "Bi": 0.22, "Se": -0.1}}, "ground_state": {"method": "r²SCAN+rVV10", "program": "dft", "energy_above_hull_meV_per_atom": 5, "magnetic_order": "none"}, "run_times": {"this_property": ["The learned potential PET-OMat, first guess at the structure, which DFT may not use (12 atoms): 7 s on 4 vCPUs (Intel Xeon).", "The learned potential PET-OMat, screening and relaxations of candidate slabs, 3 runs (at most 112 atoms): from 23 s (1 face) to 2.9 min (17 faces) on 16 vCPUs (Intel Xeon), summing to 3.7 min.", "r²SCAN+rVV10 relaxation in a fixed cell, 3 runs (cell with vacuum, 4 steps): from 55 s (48 atoms, 12 k-points) to 86 s (48 atoms, 15 k-points) on 16 vCPUs, summing to 3.6 min.", "r²SCAN+rVV10 single point, 6 runs: from 38 s (24 atoms, 64 k-points, cell with vacuum) to 3.0 min (48 atoms, 35 k-points, cell with vacuum) on 16 vCPUs, summing to 7.9 min.", "Together these used 4.1 vCPU-hours.", "These runs were for 3 cuts of its faces together."]}}